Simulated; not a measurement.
{"formula": "Y2Au3Zn9", "space_group": "Cmcm", "property": "relaxed structure and formation energy", "method": {"name": "r²SCAN", "program": "our DFT code", "known_error": "On alloys and other crystals with few anions or none in our tests, it missed measured formation enthalpies by 0.05 eV per atom and volumes by 1.5% on average. Its competing phases and elements may have used any of our builds. Put on one zero, their energies agreed within 0.13 meV per atom in nine of ten, but about one magnetic run in fifty ended in another state."}, "notes": ["A learned potential took the relaxation's first steps, and DFT finished it. No distortion of lower symmetry was looked for, except any that an order of spins or orbitals brings, so the crystal may be unstable against one.", "The values with spin–orbit coupling rest on a further run, with no atom moved. All the others leave it out. In our tests on six compounds, our DFT code and VASP differed by 0.01 eV per atom on average in the coupling's effect on the formation energy.", "The hull is built from a list of measured and predicted phases of these elements, in the same method. Most of those were relaxed by a learned potential and then loosely by DFT, which in a few left the potential's cell as it was.", "In our tests the cohesive energies of 22 transition metals missed by 0.4 eV per atom on average, and a compound carries its elements' errors in proportion.", "The states at the Fermi level are averaged over about 0.1 eV.", "A label such as Au1 counts that element's sites, in the structure's order.", "The formation energy is relative to hcp Y (ferromagnetic in r²SCAN, unlike the real metal; the moments lower that metal by about 40 meV per Y atom), fcc Au and hcp Zn.", "Our list of phases has no other structure of this formula, so none was compared."], "structure": {"cell": {"a": 12.986, "b": 7.886, "c": 9.241}, "sites": [["Y", "8g", 0.1565, 0.1559, 0.25], ["Au", "4a", 0, 0, 0], ["Au", "8e", 0.3126, 0, 0], ["Zn", "4c", 0, 0.8477, 0.25], ["Zn", "8f", 0, 0.3395, 0.0481], ["Zn", "8g", 0.0986, 0.5453, 0.25], ["Zn", "16h", 0.1613, 0.1856, 0.5939]], "relaxed_in": "r²SCAN", "before_relaxation": {"source": "a calculated one from the Alexandria database", "space_group": "Cmcm", "cell": {"a": 13.065, "b": 7.947, "c": 9.467}, "sites": [["Y", "8g", 0.1577, 0.1543, 0.25], ["Au", "4a", 0, 0, 0], ["Au", "8e", 0.3126, 0, 0], ["Zn", "4c", 0, 0.8519, 0.25], ["Zn", "8f", 0, 0.3398, 0.0594], ["Zn", "8g", 0.1014, 0.5424, 0.25], ["Zn", "16h", 0.1606, 0.1862, 0.5926]]}}, "values": {"formation_energy_eV_per_atom": -0.425, "energy_above_hull_meV_per_atom": 19, "cohesive_energy_eV_per_atom": 2.69, "band_gap_eV": 0.0, "states_at_fermi_level_per_eV_per_atom": 0.43, "unenhanced_sommerfeld_coefficient_mJ_per_K2_per_mol_of_atoms": 1.0, "density_g_per_cm3": 9.53, "volume_Å3_per_atom": 16.9, "magnetic_order": "none", "formation_energy_with_spin_orbit_eV_per_atom": -0.441, "band_gap_with_spin_orbit_eV": 0.0, "states_at_fermi_level_with_spin_orbit_per_eV_per_atom": 0.41, "dimensions_of_bonding": 3, "is_polar": false, "nearest_neighbours_Å": {"Zn–Zn": 2.56, "Au–Zn": 2.6, "Y–Zn": 3.04}, "neighbours": {"Y": "11 Zn at 3.04 to 3.30 Å and 4 Au at 3.31 Å", "Au1": "8 Zn (2 at 2.60, 4 at 2.70 and 2 at 2.71 Å) and 4 Y at 3.31 Å", "Au2": "8 Zn at 2.60 to 2.78 Å and 2 Y at 3.31 Å", "Zn1": "8 Zn (4 at 2.56, 2 at 2.71 and 2 at 3.13 Å), 2 Au at 2.60 Å and 2 Y at 3.17 Å [distorted icosahedron]", "Zn2": "8 Zn (5 at 2.68 to 2.78 and 3 at 3.13 to 3.17 Å), 3 Au (1 at 2.71 and 2 at 2.78 Å) and 2 Y at 3.12 Å", "Zn3": "8 Zn (6 at 2.56 to 2.78 and 2 at 3.17 Å), 2 Au at 2.61 Å and 2 Y at 3.16 and 3.30 Å [distorted icosahedron]", "Zn4": "5 Zn at 2.56 to 3.06 Å, 3 Au (1 at 2.60, 1 at 2.65 and 1 at 2.70 Å) and 3 Y (1 at 3.04, 1 at 3.06 and 1 at 3.19 Å)"}, "lowest_mixture_of_other_formulas": [{"formula": "YAu2Zn3", "space_group": "P6/mmm", "share_of_atoms": 0.612, "formation_energy_eV_per_atom": -0.538, "structure_is_from": "OQMD"}, {"formula": "Y2Zn17", "space_group": "R-3m", "share_of_atoms": 0.291, "formation_energy_eV_per_atom": -0.283, "structure_is_from": "the Materials Project"}, {"formula": "Y2Au2Zn15", "space_group": "R-3m", "share_of_atoms": 0.097, "formation_energy_eV_per_atom": -0.324, "structure_is_from": "Alexandria"}], "energy_above_that_mixture_meV_per_atom": 19}, "notes_on_the_results": {"notes": ["No lower state came from starting with parallel or opposed spins."]}, "run_times": {"relaxation_and_ground_state": ["The learned potential PET-MAD, first guess at the structure, which DFT may not use (28 atoms): 12 s on 4 vCPUs (AMD EPYC).", "Our DFT code, r²SCAN single point (28 atoms, 3×3×3 k-mesh, spin-polarised): 59 s on 4 vCPUs (Intel Xeon).", "Our DFT code, r²SCAN single point, 10 runs: from 12 s (28 atoms, 72 k-points, light settings) to 69 s (56 atoms, 36 k-points, spin-polarised, light settings) on 16 vCPUs, summing to 5.9 min.", "Our DFT code, r²SCAN relaxation, 2 runs (28 atoms): 17 s (96 k-points, 5 steps) and 57 s (192 k-points, 4 steps) on 16 vCPUs.", "Our DFT code, r²SCAN single point with band energies (28 atoms, 90 k-points, bands at 106 k-points): 28 s on 16 vCPUs (AMD EPYC).", "Our DFT code, r²SCAN single point with density of states (28 atoms, 48 k-points, 384-point k-mesh for the density of states): 41 s on 16 vCPUs (Intel Xeon).", "Our DFT code, r²SCAN+SOC single point with density of states (28 atoms, 48 k-points, 384-point k-mesh for the density of states): 2.1 min on 16 vCPUs (Intel Xeon).", "Together these used 2.9 vCPU-hours."]}}